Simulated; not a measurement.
{"formula": "TiO2", "space_group": "P4_2/mnm", "property": "a dopant's or impurity's charge states, levels and formation energy", "of": {"defect": "In on Ti's site"}, "series": ["Guests on Ti's site in TiO2 (P4_2/mnm)", "In on Ti's site in different crystals"], "results": {"r²SCAN": {"method": {"name": "r²SCAN supercell at one k-point, searched from several starting structures in PBEsol, corrected for its size, and set against HSE06's band edges, with the energies of the states that are stable or nearly so from a larger supercell of 192 atoms", "program": "VASP 6.6.1 for the supercells and the alignment of the band edges, and our DFT code for the host's permittivities, gap in HSE06 and competing phases, with our own scripts for the search, the relaxations and the size correction", "known_error": "As it's run here, 23 levels of single acceptors were 0.20 eV from measured ones on average, or 48% of their mean depth, and mostly too deep. It gave no value for 1 more, which may be the harder ones. The tests of the method as it's run here weren't blind: the calculation, and our rules for which values count, were refined after results on those cases had been seen, though nothing was fitted to them. With earlier builds and no larger supercell, a blind test missed our pass mark on 15 acceptors, whose depths were 0.20 eV from measured ones on average (75% of the mean depth), and mostly too large. Formation energies were checked only for 8 interstitial 3d metals in Si, and were 0.43 eV (16%) from measured ones on average, and mostly too low.", "formation_energies": "They are VASP's, all lowered by 0.06 eV, which is our DFT code's difference from it on single points at a charge of −1, each with its own elements. That is because VASP's PAW files here are lighter. At a charge of +1 the shifted energy still lies about 0.11 eV above our DFT code's."}, "values": {"host_band_gap_in_HSE06_eV": 3.38, "stable_charges": [1, -1], "transition_levels": [{"charges": "+1/-1", "above_valence_band_eV": 0.24, "below_conduction_band_eV": 3.13}], "formation_energy_with_fermi_level_at_valence_band_top_eV": {"+1": 1.93, "-1": 2.42}, "growth_for_these_energies": {"favours_the_defect": "most", "chemical_potentials_from_elements_at_0_K_eV": {"In": -3.01, "Ti": -7.76}, "in_equilibrium_with": ["O₂ gas at 1000 K and 1 bar", "solid In₂TiO₅ from the Materials Project"]}, "further_charges_may_be_stable": true}, "bader_charges": {"method": "Bader's partition of r²SCAN's density in our DFT code, on VASP's structures and spins, in units of e. They are usually much smaller than formal charges.", "by_the_cell's_charge": {"+1": {"guest": 2.02, "atom_that_it_replaces": 2.38, "nearest_neighbours": [{"element": "O", "count": 5, "mean_charge": -1.19, "in_the_perfect_crystal": -1.19}]}, "−1": {"atom_that_it_replaces": 2.38, "nearest_neighbours": [{"element": "O", "count": 6, "mean_charge": -1.2, "in_the_perfect_crystal": -1.19}]}}}, "second_code": {"method": "Our DFT code repeated the stable states in r²SCAN as single points on VASP's structures and spins, with its own PAW files and its own energies of the elements. It then searched each for a lower electronic state, with the spin free and the atoms held. The structures, the band edges, any change in a larger supercell and any hydrogen-like estimate are taken from the first calculation, so those aren't checked.", "levels_above_valence_band": {"(+1/−1)": {"VASP_eV": 0.24, "dft_eV": 0.3, "difference_as_percent_of_the_gap": 1.6}}, "formation_energy_from_the_elements_in_mid_gap": {"VASP_eV": 5.54, "dft_eV": 5.48, "difference_as_percent": -1.1}, "search_by_charge": {"+1": "It found no state more than 0.05 eV lower.", "−1": "It found no state more than 0.05 eV lower."}}}, "HSE06": {"method": {"name": "HSE06 supercell at one k-point, with the atoms relaxed from where r²SCAN left them after a search in PBEsol, and corrected for its size, with r²SCAN's changes of energy in a larger supercell of 192 atoms", "program": "Our DFT code, after the semilocal runs in VASP 6.6.1, with our own scripts for the search, the relaxations and the size correction", "known_error": "As it's run here, 22 levels of single acceptors were 0.12 eV from measured ones on average, or 29% of their mean depth. It gave no value for 2 more, which may be the harder ones. The tests of the method as it's run here weren't blind: the calculation, and our rules for which values count, were refined after results on those cases had been seen, though nothing was fitted to them."}, "values": {"host_band_gap_eV": 3.42, "stable_charges": [1, -1], "transition_levels": [{"charges": "+1/-1", "rests_on": "a bond between the host's own O atoms, which the guest hardly binds or doesn't bind, in the structure that was found", "above_valence_band_eV": 0.5, "below_conduction_band_eV": 2.92}], "further_charges_may_be_stable": true}, "second_code": {"method": "For a random sample, VASP repeated this study in HSE06 with its own PAW files, from the same structures of r²SCAN's, which it relaxed. It shares the host's gap, the step from the supercell's k-point to the valence-band top, the permittivity and r²SCAN's changes in a larger supercell. It tried only the spins that r²SCAN had, and made no search for a lower state.", "levels_above_valence_band": {"(+1/−1)": {"dft_eV": 0.5, "VASP_eV": 0.47, "difference_as_percent_of_the_gap": -0.8}}, "formation_energy_from_the_elements_in_mid_gap": {"dft_eV": 5.73, "VASP_eV": 5.67, "difference_as_percent": -1.1}}}, "DD-RSH-CAM": {"method": {"name": "DD-RSH-CAM supercell at one k-point, with the atoms relaxed from where r²SCAN left them after a search in PBEsol, and corrected for its size, with r²SCAN's changes of energy in a larger supercell of 192 atoms", "program": "Our DFT code, after the semilocal runs in VASP 6.6.1, with our own scripts for the search, the relaxations and the size correction", "known_error": "As it's run here, 20 levels of single acceptors were 0.53 eV from measured ones on average, or 122% of their mean depth, and mostly too deep. We count that as a miss. It gave no value for 4 more, which may be the harder ones. The tests of the method as it's run here weren't blind: the calculation, and our rules for which values count, were refined after results on those cases had been seen, though nothing was fitted to them."}, "values": {"host_band_gap_eV": 4.12, "stable_charges": [1, -1], "further_charges_may_be_stable": true, "transition_levels": [{"charges": "+1/-1", "rests_on": "a bond between the host's own O atoms, which the guest hardly binds or doesn't bind, in the structure that was found", "above_valence_band_eV": 0.83, "below_conduction_band_eV": 3.28}]}, "second_code": {"method": "For a random sample, VASP repeated this study in DD-RSH-CAM with its own PAW files, from the same structures of r²SCAN's, which it relaxed. It shares the host's gap, the step from the supercell's k-point to the valence-band top, the permittivity and r²SCAN's changes in a larger supercell. It tried only the spins that r²SCAN had, and made no search for a lower state.", "differences": "The charges that come out stable in the supercell, before any doubt of them, are +1, −1 in our DFT code, but +1, 0, −1 in VASP."}}}, "formation_energy_from_the_elements_in_mid_gap": {"about": "The guest comes from its element at 0 K, and any atom that it replaces returns to its own, so no compound limits their chemical potentials. The Fermi level is in the middle of HSE06's gap, and each method has its own lowest charge there. The elements have r²SCAN's structures and magnetic orders in each method, but for weak moments and moves worth under 0.05 eV, and any change that r²SCAN found in a larger supercell is added in each. Unless it's noted otherwise, the r²SCAN and rev-vdW-DF2 values are VASP's, shifted by our DFT code's difference from it on single points in r²SCAN. The HSE06 value comes from the same code and supercells as its levels, with no dispersion forces. The rev-vdW-DF2 value comes from single points in VASP on r²SCAN's structures and spins, at each charge within 0.5 eV of the lowest in r²SCAN. HSE06's and rev-vdW-DF2's formation energies haven't been checked against measurements. HSE06's value rests on elemental Ti, and a hybrid is poorly suited to a metal with partly filled d bands.", "r²SCAN": {"program": "VASP, shifted towards our DFT code", "charge": -1, "energy_eV": 5.48}, "HSE06": {"program": "our DFT code", "charge": -1, "energy_eV": 5.73, "by_charge_with_fermi_level_at_valence_band_top_eV": {"+1": 6.44, "−1": 7.44}}, "rev-vdW-DF2": {"program": "VASP, shifted towards our DFT code", "charge": -1, "energy_eV": 5.53}, "agreement": {"on_the_sign": "they agree", "spread_eV": 0.25, "spread_as_percent_of_the_mean_size": 4}}, "explaining_quantities": {"about": "These are for the first supercell, and the charges that came out stable, except those whose energy is only an estimate. Each functional relaxes from the last one's structure, and stops once it's predicted to gain under 8 meV more (16 in r²SCAN, after its first step), so distances may be a few hundredths of an Å off its own minimum, or still the last one's. One k-point can split bonds that should be equal, by as much as 6% for a soft centre in a narrow gap, and so a splitting of that size doesn't show a real distortion. A guest's move off its site may be false too. Orbitals are Kohn–Sham ones at the supercell's one k-point, which misses the band edges, and count from that functional's own valence-band top with no correction for the cell's charge, so they aren't transition levels. The nearest atoms needn't all be bonded.", "host_band_edges_on_r²SCAN's_structure_with_the_mean_potentials_aligned": {"r²SCAN": {"valence_band_top_eV": 0.0, "conduction_band_bottom_eV": 2.19}, "HSE06": {"valence_band_top_eV": -0.63, "conduction_band_bottom_eV": 2.75}}, "r²SCAN": {"moments_and_shares": "within VASP's atomic spheres", "nearest_atoms_of_the_replaced_atom_Å": {"O": [1.95, 1.95, 1.95, 1.95, 1.98, 1.98]}, "by_charge": {"+1": {"nearest_atoms_Å": {"O": [2.06, 2.06, 2.07, 2.09, 2.1, 2.76]}, "guest_off_its_site_Å": 0.09, "largest_move_of_a_host_atom_Å": 0.84, "the_cell's_moment_μB": 0, "highest_filled_orbital": {"eV": -0.17, "percent_on_the_guest": 0}, "lowest_empty_orbital": {"eV": 2.43, "percent_on_the_guest": 0}}, "-1": {"nearest_atoms_Å": {"O": [2.09, 2.09, 2.12, 2.12, 2.12, 2.12]}, "guest_off_its_site_Å": 0.01, "largest_move_of_a_host_atom_Å": 0.18, "the_cell's_moment_μB": 0, "highest_filled_orbital": {"eV": -0.16, "percent_on_the_guest": 0}, "lowest_empty_orbital": {"eV": 2.41, "percent_on_the_guest": 0}}}}, "HSE06": {"moments_and_shares": "Hirshfeld's and Voronoi's, in our DFT code", "nearest_atoms_of_the_replaced_atom_Å": {"O": [1.94, 1.94, 1.94, 1.94, 1.99, 1.99]}, "by_charge": {"+1": {"nearest_atoms_Å": {"O": [2.06, 2.07, 2.08, 2.1, 2.82]}, "guest_off_its_site_Å": 0.12, "largest_move_of_a_host_atom_Å": 0.88, "the_cell's_moment_μB": 0, "highest_filled_orbital": {"eV": -0.2, "percent_on_the_guest": 0}, "lowest_empty_orbital": {"eV": 3.65, "percent_on_the_guest": 0}}, "-1": {"nearest_atoms_Å": {"O": [2.1, 2.1, 2.12, 2.12, 2.13, 2.13]}, "guest_off_its_site_Å": 0.01, "largest_move_of_a_host_atom_Å": 0.19, "the_cell's_moment_μB": 0, "highest_filled_orbital": {"eV": -0.18, "percent_on_the_guest": 0}, "lowest_empty_orbital": {"eV": 3.6, "percent_on_the_guest": 0}}}}, "DD-RSH-CAM": {"moments_and_shares": "Hirshfeld's and Voronoi's, in our DFT code", "nearest_atoms_of_the_replaced_atom_Å": {"O": [1.94, 1.94, 1.94, 1.94, 1.99, 1.99]}, "by_charge": {"+1": {"nearest_atoms_Å": {"O": [2.07, 2.07, 2.09, 2.11, 2.85]}, "guest_off_its_site_Å": 0.14, "largest_move_of_a_host_atom_Å": 0.89, "the_cell's_moment_μB": 0, "highest_filled_orbital": {"eV": -0.21, "percent_on_the_guest": 0}, "lowest_empty_orbital": {"eV": 4.34, "percent_on_the_guest": 0}}, "-1": {"nearest_atoms_Å": {"O": [2.11, 2.12, 2.12, 2.12, 2.12, 2.13]}, "guest_off_its_site_Å": 0.01, "largest_move_of_a_host_atom_Å": 0.19, "the_cell's_moment_μB": 0, "highest_filled_orbital": {"eV": -0.19, "percent_on_the_guest": 0}, "lowest_empty_orbital": {"eV": 4.29, "percent_on_the_guest": 0}}}}}, "structure": {"host": {"relaxed_in": "r²SCAN", "relaxed_by": "our DFT code", "cell": {"a": 4.596, "c": 2.953}, "sites": [["Ti", "2a", 0, 0, 0], ["O", "4f", 0.3046, 0.3046, 0]], "starting_structure": "a measured one from the Crystallography Open Database"}, "defect_in_r²SCAN": {"supercell_vectors_Å": [[9.193, 0.0, -2.953], [0.0, 4.596, -8.859], [4.596, 9.193, 0.0]], "the_16_nearest_atoms_from_the_guest_by_charge_Å": {"+1": [["O", -1.4, -1.51, -0.06], ["O", -0.83, 0.85, -1.68], ["O", 1.56, 1.36, -0.05], ["O", -0.91, 0.92, 1.64], ["O", 1.0, -0.98, 1.57], ["O", 0.93, -1.58, -2.06], ["Ti", 0.1, -0.02, 2.98], ["Ti", -0.03, -0.01, -3.15], ["O", -1.26, 3.09, -0.04], ["O", -3.08, 1.36, -0.05], ["Ti", -2.19, 2.29, 1.42], ["O", 3.24, -1.33, -0.01], ["O", -1.34, -1.45, 2.91], ["Ti", -2.22, 2.28, -1.52], ["O", 1.47, 1.35, 2.91], ["O", 1.53, -3.21, -0.02]], "-1": [["O", -1.48, -1.47, 0.0], ["O", 1.49, 1.47, 0.01], ["O", -0.94, 0.95, -1.64], ["O", -0.95, 0.94, 1.64], ["O", 0.96, -0.95, -1.63], ["O", 0.95, -0.96, 1.64], ["Ti", -0.03, -0.02, -3.01], ["Ti", 0.04, 0.02, 3.01], ["O", -1.38, 3.16, 0.0], ["O", -3.17, 1.38, 0.0], ["O", 1.4, -3.17, 0.0], ["O", 3.19, -1.39, 0.0], ["Ti", -2.27, 2.28, 1.47], ["Ti", 2.27, -2.28, -1.48], ["Ti", 2.31, -2.26, 1.47], ["Ti", -2.31, 2.26, -1.48]]}}}, "notes": {"on all the methods": ["Charges from +1 to −1 were calculated, in a supercell of 78 atoms whose images lie 9.7 Å apart. There, at one mean-value k-point, away from Γ, VASP relaxed 42 defect structures with PBEsol, and then, with r²SCAN, the best at each charge that the defect held. A relaxation stops, often at its first step in the second functional, once it is predicted to gain under 4 meV more in the first or 8 meV in the second (16 after its first step), and that gain is counted. One that runs out of steps may have up to 50 meV left. The size correction (after Kumagai and Oba) uses a static permittivity of over 200. Of the structures in PBEsol, 16 began from random distortions, at charges of +1 and −1, and eleven of these came to no usable end. Where PBEsol left other forms near the best there, the lowest few were relaxed in r²SCAN too. Next, one in PBEsol began from the best structure of a nearby charge. Last, at +1, ten in PBEsol began with two of the host's O atoms joined, which led to a lower state at a charge of +1. That stage, with its finds carried to nearby charges, lowered the first supercell's own state by 0.68 eV at +1.", "This In has no valence electron left to give once the defect's charge is −1, so at +1 the further holes are on the host's atoms.", "Only the nearest neighbours are listed, so longer bonds may be left out.", "Every value leaves out spin–orbit coupling, which in r²SCAN hardly changes the host's gap.", "The host was relaxed with its symmetry kept. On a coarser k-mesh that both codes took, VASP's gap with the supercell's PAW files differs from our DFT code's in HSE06 by −0.077 eV (−2.3%), and in DD-RSH-CAM by −0.083 eV (−2.1%). The conduction-band bottom is set by our DFT code's gap, so depths below it from VASP's cells would change by as much against VASP's own.", "DD-RSH-CAM's share of exact exchange comes from the electronic permittivity in r²SCAN, and wasn't made self-consistent. Fitted to the screening in the random-phase approximation on r²SCAN's bands, its inverse range is 1.44 Å⁻¹.", "The search can still miss a lower structure. In 91 settled defects of a random sample, twelve further random starting structures at each charge that they held lowered the least energy at some Fermi level by over 0.1 eV in 11, in r²SCAN's first supercell. The median of those falls was 0.4 eV (17% of the gap), and the largest 1.9 eV. Counting unstable charges too, 27 of 424 states fell by over 0.1 eV. This record's values include no such further random structures.", "To scale any error here, 0.1 eV is 3% of this crystal's gap in HSE06. The tests and other runs of ours that the methods' notes cite mostly used earlier builds of the programs."], "on r²SCAN": ["Aligned by the mean electrostatic potential, HSE06's valence-band top lies 0.63 eV below r²SCAN's, and its conduction-band bottom 0.56 eV above r²SCAN's, whose gap is 2.19 eV with the supercell's settings. Unless it is said below, a deep level stays put while those edges move, so its depth changes by that edge's shift.", "With r²SCAN, VASP also relaxed the states that are stable or nearly so in a larger supercell, of 192 atoms whose images lie 13.0 Å apart, and corrected them likewise. That changed their energies by +0.03 eV at +1, −0.01 eV at 0 with the hole trapped and +0.01 eV at −1. The results include those changes, while the structures are the first cell's. Any other charge takes the change of the nearest one that was repeated without a trapped carrier. Counting from the valence-band top, the first cell alone gave (+1/−1) at 0.26 eV.", "The level (+1/−1) takes more than one electron at once (negative U), and there the charge 0 lies 0.18 eV higher with its hole self-trapped (and its self-interaction taken out).", "At a charge of −1, it has 6 O at 2.09 to 2.12 Å, where Ti had 6 O at 1.95 to 1.98 Å. At a charge of +1, it has 5 O at 2.06 to 2.10 Å, where Ti had 6 O at 1.95 to 1.98 Å (of which 1 O is now 2.76 Å away), and one O atom has moved 0.8 Å away from the defect's site, and two O have formed a bond of 1.49 Å.", "These further numbers aren't settled. The distortion that traps the hole costs 0.86 eV, so that its light would peak at 2.45 eV.", "With the Fermi level at the valence-band top, the formation energy is 2.35 eV at a charge of 0. By these runs that charge is never stable.", "O₂ is taken as no richer than at 1000 K and 1 bar, and all else is at 0 K. With the Fermi level less than 0.96 eV below the conduction-band bottom its energy is below zero, so it would form until it had pushed the Fermi level back.", "The level (+1/−1) lies inside r²SCAN's own valence band, and would leave the gap if it moved with that edge to HSE06's. In such a compound of Ti, HSE06's gap may be too wide as well as too narrow, and the levels' depths err with it. The edges' error also passes into the formation energies of charged states, and of those with a shallow or localised carrier.", "The search didn't go past a charge of +1, at which two O are bonded to each other. Such a state can often take a further hole, so a higher charge may be stable.", "The chemical potentials rest on energies at 0 K in r²SCAN, by our DFT code, of the elements, the host and any competing phases, each relaxed within its symmetry and searched for lower magnetic states in small cells. Those phases were picked from lists of known and predicted crystals by earlier calculations and learned potentials' estimates, so one may have been missed. Unmeasured cells that seem to be only the host with a little of the guest weren't counted.", "Between the charges +1 and −1 this In's Bader charge changes by only 0.03 e, so the carriers that make that difference probably lie mostly on the host's atoms."], "on HSE06": ["Our DFT code then relaxed the perfect cell and three of the defect's structures in HSE06, on the same lattice. The perfect cell's atoms moved by up to 0.02 Å, which gained 0.06 eV, and the defect's structures were given the same moves beforehand. The valence-band top and the gap of 3.42 eV are HSE06's by our DFT code for the crystal's own cell, whose atoms were relaxed likewise, but on a k-mesh and with its symmetry kept. That widened the gap by 0.04 eV.", "At each structure's end our DFT code searched for a lower electronic state, with the net spin free. The atoms were held in that search, so it can miss a state that is lower only once they have moved. For the states that count it found none more than 0.03 eV lower.", "With r²SCAN, VASP also relaxed the states that are stable or nearly so in a larger supercell, of 192 atoms whose images lie 13.0 Å apart, and corrected them likewise. That changed their energies by +0.03 eV at +1, −0.01 eV at 0 and +0.01 eV at −1. HSE06 wasn't run in that cell, and its energies at those charges are given the same changes. Any other charge takes the change of the nearest one that was repeated without a trapped carrier. Where its own hole is spread and not trapped, that state takes the change of the one without it.", "As the Fermi level rises through the gap, the defect's charge goes from +1 to −1. (+1/−1) lies 0.50 eV above the valence-band top and 2.92 eV below the conduction-band bottom. It takes more than one electron at once (negative U), and there the charge 0 lies 0.25 eV higher.", "Counting from the valence-band top, the study from r²SCAN's energies, in HSE06's gap of 3.38 eV on r²SCAN's structure, has (+1/−1) at 0.24 eV.", "At a charge of −1, it has 6 O at 2.12 Å, where Ti had 6 O at 1.94 to 1.99 Å.", "The defect's own relaxation in HSE06 gained 0.10 eV at +1, 0.08 eV at 0 and 0.03 eV at −1.", "The following capture's numbers are only for information, and aren't settled, since one of its two states isn't counted as stable. At a charge of 0 the defect can capture an electron from the conduction-band bottom, which frees 3.17 eV. Of that relaxation, 0.30 eV is the correction for the cell's size, mostly for the ions' polarisation beyond it. The motion and its forces are only those within the cell. By the forces that set off that motion, the phonons' mean energy is 57 meV, and so the Huang–Rhys factor is 22. That makes the band 0.63 eV wide at half its height in the cold, and 0.70 eV at 300 K. The two states' parabolas cross 0.73 eV up, which is the classical barrier to capture without light. Any error in HSE06's gap passes into these energies. This capture is at the level (0/−1), 0.25 eV above the valence-band top and 3.17 eV below the conduction-band bottom. That isn't among the levels above, since the state at a charge of 0 misses being stable by 0.25 eV where it comes nearest. In that state, with one unpaired electron and 78% of the atoms' spin on one O, it has 6 O at 2.09 to 2.17 Å, where Ti had 6 O at 1.94 to 1.99 Å.", "In such a compound of Ti, HSE06's gap may be too wide as well as too narrow, and the levels' depths err with it.", "The search didn't go past a charge of +1, at which two O are bonded to each other. Such a state can often take a further hole, so a higher charge may be stable.", "At a charge of +1, some of the holes are in a bond between the host's own O atoms. In HSE06 the lowest such bond that we found in the perfect crystal, calculated likewise, has its own level (+2/0) 0.47 eV above the valence-band top. The defect's state in HSE06 lies only 0.06 eV lower than it would with such holes in such bonds far away, so the level (+1/−1) is nearly the host's own."], "on DD-RSH-CAM": ["Our DFT code then relaxed the perfect cell and three of the defect's structures in DD-RSH-CAM, on the same lattice. The perfect cell's atoms moved by up to 0.02 Å, which gained 0.12 eV, and the defect's structures were given the same moves beforehand. The valence-band top and the gap of 4.12 eV are DD-RSH-CAM's by our DFT code for the crystal's own cell, whose atoms were relaxed likewise, but on a k-mesh and with its symmetry kept. That widened the gap by 0.07 eV. DD-RSH-CAM's share of exact exchange falls from 100% at short range to 14% at long range, which is the inverse of the crystal's electronic permittivity, and is half way between at 0.3 Å. Where a band edge is made of d levels whose shell isn't full, DD-RSH-CAM's gap can be far too wide: by 1 to 3 eV in the monoxides from MnO to NiO (Liu et al., 2020, J. Phys.: Condens. Matter 32, 015502). In our tests it is 0.7 eV too wide in TiO₂, whose shell is empty, and in LiCoO₂, whose cobalt has no moment, it is 6.5 eV where HSE06 gives 4.2.", "At each structure's end our DFT code searched for a lower electronic state, with the net spin free. The atoms were held in that search, so it can miss a state that is lower only once they have moved. For the states that count it found none more than 0.03 eV lower.", "With r²SCAN, VASP also relaxed the states that are stable or nearly so in a larger supercell, of 192 atoms whose images lie 13.0 Å apart, and corrected them likewise. That changed their energies by +0.03 eV at +1, −0.01 eV at 0 and +0.01 eV at −1. DD-RSH-CAM wasn't run in that cell, and its energies at those charges are given the same changes. Any other charge takes the change of the nearest one that was repeated without a trapped carrier. Where its own hole is spread and not trapped, that state takes the change of the one without it.", "As the Fermi level rises through the gap, the defect's charge goes from +1 to −1. (+1/−1) lies 0.83 eV above the valence-band top and 3.28 eV below the conduction-band bottom. It takes more than one electron at once, but there the charge 0 lies 0.01 eV higher, so near that a negative U isn't shown.", "Counting from the valence-band top, the study from r²SCAN's energies, in HSE06's gap of 3.4 eV, has (+1/−1) at 0.24 eV. That puts (+1/−1) 3.13 eV below HSE06's conduction-band bottom.", "At a charge of −1, it has 6 O at 2.12 Å, where Ti had 6 O at 1.94 to 2.00 Å.", "The defect's own relaxation in DD-RSH-CAM gained 0.13 eV at +1, 0.12 eV at 0 and 0.03 eV at −1.", "The following capture's numbers are only for information, and aren't settled, since one of its two states isn't counted as stable. At a charge of 0 the defect can capture an electron from the conduction-band bottom, which frees 3.29 eV. The atoms then move, by 2.9 amu^½ Å in mass-weighted distance, and give 1.56 eV to phonons, so the emission peaks at 1.73 eV. Of that relaxation, 0.31 eV is the correction for the cell's size, mostly for the ions' polarisation beyond it. The motion and its forces are only those within the cell. By the forces that set off that motion, the phonons' mean energy is 57 meV, and so the Huang–Rhys factor is 27. That makes the band 0.70 eV wide at half its height in the cold, and 0.78 eV at 300 K. The two states' parabolas cross 0.48 eV up, which is the classical barrier to capture without light. Any error in DD-RSH-CAM's gap passes into these energies. This capture is at the level (0/−1), 0.82 eV above the valence-band top and 3.29 eV below the conduction-band bottom. That isn't among the levels above, since the state at a charge of 0 misses being stable by 0.01 eV where it comes nearest. In that state, with one unpaired electron and 83% of the atoms' spin on one O, it has 6 O at 2.09 to 2.19 Å, where Ti had 6 O at 1.94 to 2.00 Å.", "At a charge of +1, some of the holes are in a bond between the host's own O atoms. In DD-RSH-CAM the lowest such bond that we found in the perfect crystal, calculated likewise, has its own level (+2/0) 0.80 eV above the valence-band top. The defect's state in DD-RSH-CAM lies only 0.06 eV lower than it would with such holes in such bonds far away, so the level (+1/−1) is nearly the host's own."]}, "run_times": ["HSE06 single point, with a search for lower states, in our DFT code (78 atoms): 280 s on 8 vCPUs (AMD EPYC).", "HSE06 relaxation, with a search for lower states, in our DFT code, 2 runs (78 atoms): 139 to 965 s each on 8 vCPUs (AMD EPYC, Intel Xeon).", "HSE06 band edges of the host in our DFT code (6 atoms): 11 s on 16 vCPUs (AMD EPYC).", "HSE06 relaxation of the host's own cell in our DFT code (6 atoms): 34 s on 8 vCPUs (Intel Xeon).", "HSE06 band edges of the host in our DFT code (6 atoms): 11 s on 8 vCPUs (AMD EPYC).", "HSE06 relaxation, with a search for lower states, in our DFT code, 2 runs (78 atoms): 16 to 24 s each on one H200.", "DD-RSH-CAM single point, with a search for lower states, in our DFT code (78 atoms): 417 s on 8 vCPUs (AMD EPYC).", "DD-RSH-CAM relaxation, with a search for lower states, in our DFT code, 2 runs (78 atoms): 310 to 1,497 s each on 8 vCPUs (AMD EPYC, Intel Xeon).", "DD-RSH-CAM band edges of the host in our DFT code (6 atoms): 13 s on 16 vCPUs (AMD EPYC).", "DD-RSH-CAM relaxation of the host's own cell in our DFT code (6 atoms): 21 s on 8 vCPUs (AMD EPYC).", "DD-RSH-CAM band edges of the host in our DFT code (6 atoms): 43 s on 8 vCPUs (Intel Xeon).", "DD-RSH-CAM relaxation, with a search for lower states, in our DFT code, 2 runs (78 atoms): 33 to 40 s each on one H200.", "HSE06 single point, with a search for lower states, in our DFT code (78 atoms): 9 s on one H200.", "DD-RSH-CAM single point, with a search for lower states, in our DFT code (78 atoms): 17 s on one H200.", "HSE06 single point of a reference in our DFT code, 2 runs (1 to 2 atoms): 26 to 37 s each on 8 vCPUs (AMD EPYC).", "r²SCAN single point, with a search for lower states, in our DFT code, 3 runs (78 atoms): 48 to 138 s each on 8 vCPUs (AMD EPYC, Intel Xeon).", "r²SCAN single point of a reference in our DFT code, 2 runs (1 to 2 atoms): 4 to 6 s each on 8 vCPUs (AMD EPYC)."]}